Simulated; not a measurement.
{"material": "amorphous ZrO₂ on 4H-SiC", "family": "amorphous insulators on GaN and silicon carbide", "design": {"channel": "4H-SiC", "host": "Zr", "guest": null, "share": 0.1, "nitrogen": 0}, "what": "one periodic stack of amorphous ZrO₂ and 4H-SiC(0001), with two interfaces", "formula": "Zr31C120H24O74Si120", "method": "Quenched from the melt with the learned potential PET-MAD, and partly relaxed in r²SCAN with the channel's inner planes held. The barriers use this stack's line-up, HSE06 edges for the channel, and dielectric-dependent PBE0 edges for the vibrating glass. The channel is two mirrored halves, whose backs are capped with hydrogen and face each other across a gap.", "check_against_measurements": {"summary": "Barriers for holes were compared with 18 photoemission values from three groups, mostly of simple oxides on GaN. A change of insulator within one group's values was 0.63 eV off, against 1.03 eV for predicting no change, but among the metal oxides alone it was hardly better than predicting no change. Barriers for electrons failed the same check (1.6 eV off, no better than no change), and oxynitrides, the interface's own dipole and the other properties are unchecked.", "properties": {"barrier for holes": {"bar": "missed, with an error in a change of 0.63 eV, where 0.5 was allowed and predicting no change gives 1.03", "least_change_taken_as_resolved": "0.65 eV"}}, "failed": {"barrier for electrons": "an error in a change of 1.63 eV, against a bar of 0.50 and 1.60 for predicting no change"}}, "known_limit": "Against 12 measured cases on GaN and SiC, ten of this method's conduction edges were within about 0.8 eV, as often high as low. MgO's was about 3 eV too low, and that of an oxide of Al and Ti 1.5 eV too high. So a change in the barrier for electrons between insulators was no better than predicting none.", "caveats": ["By our own rule, a cell is partly crystallised if its cations' strongest Bragg peak is over half a perfect crystal's. Glassy ones have 0.15 to 0.4 of it, and some lie between.", "The hybrid's gaps of these glasses can miss those of real films by about 2 eV either way. Silica's is 9.9 eV against a measured 8.9 (Afanas'ev and Stesmans, 2000), and MgO's barriers on GaN are 2.3 eV for holes and 0.1 for electrons, against a measured 1.2 and 2.8 (Supardan and colleagues, 2019)."], "quench_ps": 14.1, "partly_crystallised": false, "strongest_bragg_peak_of_the_cations": 0.268, "barriers_ev": {"electrons": 0.451, "holes": 1.86}, "r2scan_gap_at_one_k_point_ev": 2.828, "largest_force_left_ev_angstrom": 0.062, "structure_from_learned_potential": {"lattice_angstrom": [[9.228, 5.328, 0.0], [-9.228, 5.328, 0.0], [0.0, 0.0, 44.089]], "sites_fractional": [["Si", 0.9987, 0.5036, 0.6207], ["Si", 0.1664, 0.8367, 0.6232], ["Si", 0.9965, 0.9991, 0.6209], ["Si", 0.1628, 0.3341, 0.6207], ["Si", 0.3296, 0.6679, 0.6216], ["Si", 0.3355, 0.1733, 0.6223], ["Si", 0.4926, 0.5035, 0.6207], ["Si", 0.665, 0.8379, 0.6214], ["Si", 0.4965, 0.0022, 0.6221], ["Si", 0.6673, 0.3389, 0.6223], ["Si", 0.8299, 0.6691, 0.6213], ["Si", 0.8312, 0.1709, 0.6221], ["C", 0.1657, 0.6709, 0.6076], ["C", 0.3317, 0.0039, 0.6082], ["C", 0.1655, 0.1678, 0.6077], ["C", 0.3274, 0.5012, 0.6065], ["C", 0.4974, 0.8354, 0.6078], ["C", 0.5006, 0.3386, 0.6076], ["C", 0.6628, 0.6698, 0.6074], ["C", 0.8318, 0.0036, 0.6075], ["C", 0.6642, 0.1697, 0.608], ["C", 0.8317, 0.503, 0.6072], ["C", 0.9993, 0.8341, 0.6076], ["C", 0.9974, 0.3348, 0.6072], ["Si", 0.1666, 0.6678, 0.5647], ["Si", 0.3329, 0.0006, 0.565], ["Si", 0.1666, 0.1667, 0.5646], ["Si", 0.3322, 0.5002, 0.5641], ["Si", 0.4995, 0.8336, 0.5647], ["Si", 0.5003, 0.3341, 0.5647], ["Si", 0.6659, 0.6672, 0.5645], ["Si", 0.833, 0.0007, 0.5645], ["Si", 0.6661, 0.1673, 0.5648], ["Si", 0.8328, 0.5004, 0.5645], ["Si", 0.0003, 0.8333, 0.5647], ["Si", 0.9994, 0.3332, 0.5644], ["C", 0.1667, 0.5, 0.5503], ["C", 0.3333, 0.8333, 0.5503], ["C", 0.1667, 1.0, 0.5503], ["C", 0.3333, 0.3333, 0.5503], ["C", 0.5, 0.6667, 0.5503], ["C", 0.5, 0.1667, 0.5503], ["C", 0.6667, 0.5, 0.5503], ["C", 0.8333, 0.8333, 0.5503], ["C", 0.6667, 1.0, 0.5503], ["C", 0.8333, 0.3333, 0.5503], ["C", 0.0, 0.6667, 0.5503], ["C", 0.0, 0.1667, 0.5503], ["Si", 0.1667, 0.5, 0.5073], ["Si", 0.3333, 0.8333, 0.5073], ["Si", 0.1667, 1.0, 0.5073], ["Si", 0.3333, 0.3333, 0.5073], ["Si", 0.5, 0.6667, 0.5073], ["Si", 0.5, 0.1667, 0.5073], ["Si", 0.6667, 0.5, 0.5073], ["Si", 0.8333, 0.8333, 0.5073], ["Si", 0.6667, 1.0, 0.5073], ["Si", 0.8333, 0.3333, 0.5073], ["Si", 0.0, 0.6667, 0.5073], ["Si", 0.0, 0.1667, 0.5073], ["C", 0.1667, 0.6667, 0.493], ["C", 0.3333, 0.0, 0.493], ["C", 0.1667, 0.1667, 0.493], ["C", 0.3333, 0.5, 0.493], ["C", 0.5, 0.8333, 0.493], ["C", 0.5, 0.3333, 0.493], ["C", 0.6667, 0.6667, 0.493], ["C", 0.8333, 0.0, 0.493], ["C", 0.6667, 0.1667, 0.493], ["C", 0.8333, 0.5, 0.493], ["C", 0.0, 0.8333, 0.493], ["C", 0.0, 0.3333, 0.493], ["Si", 0.1667, 0.6667, 0.4502], ["Si", 0.3333, 0.0, 0.4502], ["Si", 0.1667, 0.1667, 0.4502], ["Si", 0.3333, 0.5, 0.4502], ["Si", 0.5, 0.8333, 0.4502], ["Si", 0.5, 0.3333, 0.4502], ["Si", 0.6667, 0.6667, 0.4502], ["Si", 0.8333, 0.0, 0.4502], ["Si", 0.6667, 0.1667, 0.4502], ["Si", 0.8333, 0.5, 0.4502], ["Si", 0.0, 0.8333, 0.4502], ["Si", 0.0, 0.3333, 0.4502], ["C", 1.0, 0.5, 0.4361], ["C", 0.1667, 0.8333, 0.4361], ["C", 0.0, 0.0, 0.4361], ["C", 0.1667, 0.3333, 0.4361], ["C", 0.3333, 0.6667, 0.4361], ["C", 0.3333, 0.1667, 0.4361], ["C", 0.5, 0.5, 0.4361], ["C", 0.6667, 0.8333, 0.4361], ["C", 0.5, 1.0, 0.4361], ["C", 0.6667, 0.3333, 0.4361], ["C", 0.8333, 0.6667, 0.4361], ["C", 0.8333, 0.1667, 0.4361], ["Si", 1.0, 0.5, 0.3931], ["Si", 0.1667, 0.8333, 0.3931], ["Si", 0.0, 0.0, 0.3931], ["Si", 0.1667, 0.3333, 0.3931], ["Si", 0.3333, 0.6667, 0.3931], ["Si", 0.3333, 0.1667, 0.3931], ["Si", 0.5, 0.5, 0.3931], ["Si", 0.6667, 0.8333, 0.3931], ["Si", 0.5, 1.0, 0.3931], ["Si", 0.6667, 0.3333, 0.3931], ["Si", 0.8333, 0.6667, 0.3931], ["Si", 0.8333, 0.1667, 0.3931], ["C", 0.1667, 0.6667, 0.3788], ["C", 0.3333, 0.0, 0.3788], ["C", 0.1667, 0.1667, 0.3788], ["C", 0.3333, 0.5, 0.3788], ["C", 0.5, 0.8333, 0.3788], ["C", 0.5, 0.3333, 0.3788], ["C", 0.6667, 0.6667, 0.3788], ["C", 0.8333, 0.0, 0.3788], ["C", 0.6667, 0.1667, 0.3788], ["C", 0.8333, 0.5, 0.3788], ["C", 0.0, 0.8333, 0.3788], ["C", 0.0, 0.3333, 0.3788], ["H", 0.1667, 0.6667, 0.3546], ["H", 0.3333, 0.0, 0.3546], ["H", 0.1667, 0.1667, 0.3546], ["H", 0.3333, 0.5, 0.3546], ["H", 0.5, 0.8333, 0.3546], ["H", 0.5, 0.3333, 0.3546], ["H", 0.6667, 0.6667, 0.3546], ["H", 0.8333, 0.0, 0.3546], ["H", 0.6667, 0.1667, 0.3546], ["H", 0.8333, 0.5, 0.3546], ["H", 0.0, 0.8333, 0.3546], ["H", 0.0, 0.3333, 0.3546], ["Si", 0.9977, 0.4974, 0.9981], ["Si", 0.1712, 0.8333, 0.0005], ["Si", 0.9998, 0.9948, 0.0008], ["Si", 0.17, 0.3357, 0.9981], ["Si", 0.3369, 0.6654, 1.0], ["Si", 0.3354, 0.1652, 0.9984], ["Si", 0.503, 0.4996, 0.9989], ["Si", 0.6711, 0.8364, 0.0005], ["Si", 0.5018, 0.0009, 0.0012], ["Si", 0.6667, 0.33, 1.0], ["Si", 0.8381, 0.6652, 0.9991], ["Si", 0.8373, 0.1654, 0.9988], ["C", 0.1676, 0.6635, 0.013], ["C", 0.3357, 0.0011, 0.0145], ["C", 0.1681, 0.1662, 0.0123], ["C", 0.3364, 0.4993, 0.0139], ["C", 0.5018, 0.8334, 0.0142], ["C", 0.5008, 0.3322, 0.0134], ["C", 0.6702, 0.667, 0.0127], ["C", 0.8364, 0.0005, 0.0147], ["C", 0.6704, 0.166, 0.0139], ["C", 0.8327, 0.4975, 0.0139], ["C", 0.0023, 0.8305, 0.0146], ["C", 0.0022, 0.3334, 0.0128], ["Si", 0.1665, 0.6656, 0.0566], ["Si", 0.3336, 0.0005, 0.0572], ["Si", 0.1671, 0.1669, 0.0564], ["Si", 0.3337, 0.4997, 0.0568], ["Si", 0.5001, 0.8332, 0.0572], ["Si", 0.4999, 0.3332, 0.0567], ["Si", 0.6673, 0.6665, 0.0566], ["Si", 0.8339, 0.0004, 0.0573], ["Si", 0.6677, 0.1668, 0.057], ["Si", 0.8332, 0.4996, 0.0568], ["Si", 0.0001, 0.8326, 0.0572], ["Si", 0.0005, 0.3335, 0.0564], ["C", 0.1667, 0.5, 0.0713], ["C", 0.3333, 0.8333, 0.0713], ["C", 0.1667, 1.0, 0.0713], ["C", 0.3333, 0.3333, 0.0713], ["C", 0.5, 0.6667, 0.0713], ["C", 0.5, 0.1667, 0.0713], ["C", 0.6667, 0.5, 0.0713], ["C", 0.8333, 0.8333, 0.0713], ["C", 0.6667, 1.0, 0.0713], ["C", 0.8333, 0.3333, 0.0713], ["C", 0.0, 0.6667, 0.0713], ["C", 0.0, 0.1667, 0.0713], ["Si", 0.1667, 0.5, 0.1142], ["Si", 0.3333, 0.8333, 0.1142], ["Si", 0.1667, 1.0, 0.1142], ["Si", 0.3333, 0.3333, 0.1142], ["Si", 0.5, 0.6667, 0.1142], ["Si", 0.5, 0.1667, 0.1142], ["Si", 0.6667, 0.5, 0.1142], ["Si", 0.8333, 0.8333, 0.1142], ["Si", 0.6667, 1.0, 0.1142], ["Si", 0.8333, 0.3333, 0.1142], ["Si", 0.0, 0.6667, 0.1142], ["Si", 0.0, 0.1667, 0.1142], ["C", 0.1667, 0.6667, 0.1285], ["C", 0.3333, 0.0, 0.1285], ["C", 0.1667, 0.1667, 0.1285], ["C", 0.3333, 0.5, 0.1285], ["C", 0.5, 0.8333, 0.1285], ["C", 0.5, 0.3333, 0.1285], ["C", 0.6667, 0.6667, 0.1285], ["C", 0.8333, 0.0, 0.1285], ["C", 0.6667, 0.1667, 0.1285], ["C", 0.8333, 0.5, 0.1285], ["C", 0.0, 0.8333, 0.1285], ["C", 0.0, 0.3333, 0.1285], ["Si", 0.1667, 0.6667, 0.1713], ["Si", 0.3333, 0.0, 0.1713], ["Si", 0.1667, 0.1667, 0.1713], ["Si", 0.3333, 0.5, 0.1713], ["Si", 0.5, 0.8333, 0.1713], ["Si", 0.5, 0.3333, 0.1713], ["Si", 0.6667, 0.6667, 0.1713], ["Si", 0.8333, 0.0, 0.1713], ["Si", 0.6667, 0.1667, 0.1713], ["Si", 0.8333, 0.5, 0.1713], ["Si", 0.0, 0.8333, 0.1713], ["Si", 0.0, 0.3333, 0.1713], ["C", 1.0, 0.5, 0.1855], ["C", 0.1667, 0.8333, 0.1855], ["C", 0.0, 0.0, 0.1855], ["C", 0.1667, 0.3333, 0.1855], ["C", 0.3333, 0.6667, 0.1855], ["C", 0.3333, 0.1667, 0.1855], ["C", 0.5, 0.5, 0.1855], ["C", 0.6667, 0.8333, 0.1855], ["C", 0.5, 1.0, 0.1855], ["C", 0.6667, 0.3333, 0.1855], ["C", 0.8333, 0.6667, 0.1855], ["C", 0.8333, 0.1667, 0.1855], ["Si", 1.0, 0.5, 0.2284], ["Si", 0.1667, 0.8333, 0.2284], ["Si", 0.0, 0.0, 0.2284], ["Si", 0.1667, 0.3333, 0.2284], ["Si", 0.3333, 0.6667, 0.2284], ["Si", 0.3333, 0.1667, 0.2284], ["Si", 0.5, 0.5, 0.2284], ["Si", 0.6667, 0.8333, 0.2284], ["Si", 0.5, 1.0, 0.2284], ["Si", 0.6667, 0.3333, 0.2284], ["Si", 0.8333, 0.6667, 0.2284], ["Si", 0.8333, 0.1667, 0.2284], ["C", 0.1667, 0.6667, 0.2427], ["C", 0.3333, 0.0, 0.2427], ["C", 0.1667, 0.1667, 0.2427], ["C", 0.3333, 0.5, 0.2427], ["C", 0.5, 0.8333, 0.2427], ["C", 0.5, 0.3333, 0.2427], ["C", 0.6667, 0.6667, 0.2427], ["C", 0.8333, 0.0, 0.2427], ["C", 0.6667, 0.1667, 0.2427], ["C", 0.8333, 0.5, 0.2427], ["C", 0.0, 0.8333, 0.2427], ["C", 0.0, 0.3333, 0.2427], ["H", 0.1667, 0.6667, 0.267], ["H", 0.3333, 0.0, 0.267], ["H", 0.1667, 0.1667, 0.267], ["H", 0.3333, 0.5, 0.267], ["H", 0.5, 0.8333, 0.267], ["H", 0.5, 0.3333, 0.267], ["H", 0.6667, 0.6667, 0.267], ["H", 0.8333, 0.0, 0.267], ["H", 0.6667, 0.1667, 0.267], ["H", 0.8333, 0.5, 0.267], ["H", 0.0, 0.8333, 0.267], ["H", 0.0, 0.3333, 0.267], ["O", 0.5853, 0.9861, 0.7771], ["O", 0.4561, 0.7975, 0.8512], ["Zr", 0.1523, 0.1442, 0.8765], ["Zr", 0.2881, 0.6557, 0.8246], ["O", 0.8552, 0.0433, 0.7895], ["Zr", 0.6876, 0.0873, 0.8177], ["O", 0.1846, 0.3535, 0.9609], ["O", 0.626, 0.332, 0.9056], ["O", 0.3959, 0.0982, 0.768], ["O", 0.3476, 0.1627, 0.9609], ["O", 0.1393, 0.7418, 0.7307], ["O", 0.945, 0.8491, 0.781], ["O", 0.7402, 0.1962, 0.715], ["O", 0.9935, 0.4981, 0.6572], ["Zr", 0.6559, 0.018, 0.6878], ["O", 0.9754, 0.4906, 0.9612], ["O", 0.6726, 0.8539, 0.6592], ["O", 0.671, 0.3501, 0.6601], ["O", 0.0055, 0.1349, 0.7162], ["O", 0.3581, 0.1249, 0.8904], ["Zr", 0.8105, 0.4534, 0.8107], ["Zr", 0.8219, 0.4776, 0.9322], ["O", 0.4731, 0.9554, 0.7189], ["Zr", 0.3359, 0.2215, 0.7493], ["Zr", 0.882, 0.0359, 0.9318], ["O", 0.0785, 0.2427, 0.8432], ["O", 0.727, 0.2622, 0.7844], ["O", 0.9161, 0.6169, 0.8387], ["Zr", 0.0372, 0.8311, 0.9329], ["O", 0.528, 0.2771, 0.7243], ["Zr", 0.973, 0.3223, 0.8685], ["O", 0.4119, 0.3885, 0.7788], ["O", 0.3228, 0.3417, 0.7076], ["O", 0.7022, 0.898, 0.9072], ["O", 0.8195, 0.6768, 0.6578], ["Zr", 0.5899, 0.1522, 0.7515], ["Zr", 0.234, 0.3215, 0.8097], ["O", 0.8521, 0.5189, 0.7172], ["O", 0.7393, 0.5455, 0.7778], ["O", 0.3553, 0.6692, 0.9624], ["Zr", 0.8919, 0.3891, 0.694], ["O", 0.8989, 0.6612, 0.9058], ["Zr", 0.5143, 0.8429, 0.9363], ["Zr", 0.882, 0.9115, 0.8218], ["O", 0.918, 0.8346, 0.7228], ["O", 0.165, 0.4548, 0.7912], ["Zr", 0.5796, 0.5611, 0.8025], ["O", 0.2228, 0.0484, 0.7141], ["Zr", 0.5184, 0.806, 0.7521], ["O", 0.0525, 0.977, 0.847], ["O", 0.9881, 0.1926, 0.8998], ["O", 0.994, 0.5693, 0.778], ["Zr", 0.2887, 0.5071, 0.6901], ["Zr", 0.6024, 0.7569, 0.8715], ["Zr", 0.3498, 0.482, 0.9331], ["O", 0.6773, 0.8549, 0.9632], ["Zr", 0.3712, 0.95, 0.8685], ["O", 0.1598, 0.3286, 0.6586], ["Zr", 0.2664, 0.8945, 0.7019], ["O", 0.1457, 0.163, 0.7736], ["O", 0.8527, 0.663, 0.9614], ["O", 0.5019, 0.0045, 0.9634], ["O", 0.3959, 0.535, 0.8262], ["O", 0.3226, 0.2514, 0.8426], ["O", 0.3433, 0.1921, 0.6595], ["O", 0.1791, 0.8286, 0.8995], ["O", 0.6602, 0.3193, 0.9621], ["O", 0.5003, 0.4977, 0.9613], ["O", 0.2169, 0.7914, 0.8417], ["Zr", 0.1623, 0.5722, 0.7552], ["O", 0.6197, 0.583, 0.708], ["O", 0.3099, 0.342, 0.8993], ["O", 0.5756, 0.5626, 0.8833], ["O", 0.3561, 0.64, 0.7262], ["O", 0.0294, 0.9859, 0.9086], ["O", 0.4272, 0.674, 0.9072], ["O", 0.7064, 0.7227, 0.834], ["O", 0.6194, 0.4197, 0.8309], ["O", 0.1769, 0.8411, 0.9637], ["O", 0.4953, 0.9969, 0.6594], ["O", 0.5202, 0.0779, 0.839], ["Zr", 0.9507, 0.0119, 0.7541], ["Zr", 0.1425, 0.1498, 0.6855], ["O", 0.0913, 0.4467, 0.7135], ["O", 0.7543, 0.9793, 0.8456], ["O", 0.4946, 0.9855, 0.9071], ["O", 0.6115, 0.7206, 0.774], ["Zr", 0.0433, 0.6544, 0.8731], ["Zr", 0.5014, 0.3612, 0.8716], ["Zr", 0.7636, 0.7667, 0.6912], ["O", 0.4703, 0.5013, 0.6576], ["O", 0.8428, 0.1552, 0.9615], ["O", 0.3295, 0.7303, 0.7803], ["O", 0.939, 0.4495, 0.8981], ["Zr", 0.485, 0.1539, 0.9314], ["O", 0.9859, 0.9731, 0.9635], ["O", 0.1775, 0.8431, 0.6605], ["O", 0.8217, 0.1751, 0.6596], ["Zr", 0.5358, 0.3896, 0.6877], ["O", 0.1278, 0.5223, 0.8549], ["Zr", 0.9154, 0.673, 0.7511], ["O", 0.9935, 0.9959, 0.6581], ["O", 0.6917, 0.893, 0.7186], ["O", 0.3236, 0.6565, 0.6588], ["O", 0.8243, 0.2903, 0.8379]]}, "structure_after_r2scan": {"lattice_angstrom": [[9.228, 5.328, 0.0], [-9.228, 5.328, 0.0], [0.0, 0.0, 44.089]], "sites_fractional": [["Si", 0.9982, 0.5013, 0.621], ["Si", 0.1658, 0.8345, 0.6231], ["Si", 0.9956, 0.9966, 0.6211], ["Si", 0.1621, 0.3315, 0.6211], ["Si", 0.3293, 0.6658, 0.622], ["Si", 0.3356, 0.1709, 0.6223], ["Si", 0.4928, 0.5014, 0.6211], ["Si", 0.6647, 0.8358, 0.6214], ["Si", 0.4958, 0.9995, 0.6222], ["Si", 0.6668, 0.3363, 0.6224], ["Si", 0.83, 0.6667, 0.6213], ["Si", 0.8305, 0.1686, 0.6221], ["C", 0.1653, 0.6687, 0.6079], ["C", 0.3316, 0.0018, 0.6082], ["C", 0.1649, 0.1656, 0.6079], ["C", 0.3275, 0.4993, 0.6069], ["C", 0.4969, 0.8332, 0.608], ["C", 0.5004, 0.3369, 0.6078], ["C", 0.6627, 0.6677, 0.6077], ["C", 0.8315, 0.0019, 0.6076], ["C", 0.6636, 0.1674, 0.6082], ["C", 0.8316, 0.501, 0.6074], ["C", 0.9987, 0.8323, 0.6077], ["C", 0.9972, 0.333, 0.6074], ["Si", 0.1665, 0.6672, 0.5648], ["Si", 0.333, 0.0002, 0.565], ["Si", 0.1665, 0.1663, 0.5647], ["Si", 0.3321, 0.4998, 0.5643], ["Si", 0.4993, 0.833, 0.5648], ["Si", 0.5003, 0.3339, 0.5647], ["Si", 0.6657, 0.6668, 0.5646], ["Si", 0.833, 0.0005, 0.5646], ["Si", 0.666, 0.1668, 0.5649], ["Si", 0.8328, 0.5, 0.5646], ["Si", 0.0002, 0.8329, 0.5647], ["Si", 0.9994, 0.3329, 0.5645], ["C", 0.1667, 0.5, 0.5503], ["C", 0.3333, 0.8333, 0.5503], ["C", 0.1667, 1.0, 0.5503], ["C", 0.3333, 0.3333, 0.5503], ["C", 0.5, 0.6667, 0.5503], ["C", 0.5, 0.1667, 0.5503], ["C", 0.6667, 0.5, 0.5503], ["C", 0.8333, 0.8333, 0.5503], ["C", 0.6667, 1.0, 0.5503], ["C", 0.8333, 0.3333, 0.5503], ["C", 0.0, 0.6667, 0.5503], ["C", 0.0, 0.1667, 0.5503], ["Si", 0.1667, 0.5, 0.5073], ["Si", 0.3333, 0.8333, 0.5073], ["Si", 0.1667, 1.0, 0.5073], ["Si", 0.3333, 0.3333, 0.5073], ["Si", 0.5, 0.6667, 0.5073], ["Si", 0.5, 0.1667, 0.5073], ["Si", 0.6667, 0.5, 0.5073], ["Si", 0.8333, 0.8333, 0.5073], ["Si", 0.6667, 1.0, 0.5073], ["Si", 0.8333, 0.3333, 0.5073], ["Si", 0.0, 0.6667, 0.5073], ["Si", 0.0, 0.1667, 0.5073], ["C", 0.1667, 0.6667, 0.493], ["C", 0.3333, 0.0, 0.493], ["C", 0.1667, 0.1667, 0.493], ["C", 0.3333, 0.5, 0.493], ["C", 0.5, 0.8333, 0.493], ["C", 0.5, 0.3333, 0.493], ["C", 0.6667, 0.6667, 0.493], ["C", 0.8333, 0.0, 0.493], ["C", 0.6667, 0.1667, 0.493], ["C", 0.8333, 0.5, 0.493], ["C", 0.0, 0.8333, 0.493], ["C", 0.0, 0.3333, 0.493], ["Si", 0.1667, 0.6667, 0.4502], ["Si", 0.3333, 0.0, 0.4502], ["Si", 0.1667, 0.1667, 0.4502], ["Si", 0.3333, 0.5, 0.4502], ["Si", 0.5, 0.8333, 0.4502], ["Si", 0.5, 0.3333, 0.4502], ["Si", 0.6667, 0.6667, 0.4502], ["Si", 0.8333, 0.0, 0.4502], ["Si", 0.6667, 0.1667, 0.4502], ["Si", 0.8333, 0.5, 0.4502], ["Si", 0.0, 0.8333, 0.4502], ["Si", 0.0, 0.3333, 0.4502], ["C", 1.0, 0.5, 0.4361], ["C", 0.1667, 0.8333, 0.4361], ["C", 0.0, 0.0, 0.4361], ["C", 0.1667, 0.3333, 0.4361], ["C", 0.3333, 0.6667, 0.4361], ["C", 0.3333, 0.1667, 0.4361], ["C", 0.5, 0.5, 0.4361], ["C", 0.6667, 0.8333, 0.4361], ["C", 0.5, 1.0, 0.4361], ["C", 0.6667, 0.3333, 0.4361], ["C", 0.8333, 0.6667, 0.4361], ["C", 0.8333, 0.1667, 0.4361], ["Si", 1.0, 0.5, 0.3931], ["Si", 0.1667, 0.8333, 0.3931], ["Si", 0.0, 0.0, 0.3931], ["Si", 0.1667, 0.3333, 0.3931], ["Si", 0.3333, 0.6667, 0.3931], ["Si", 0.3333, 0.1667, 0.3931], ["Si", 0.5, 0.5, 0.3931], ["Si", 0.6667, 0.8333, 0.3931], ["Si", 0.5, 1.0, 0.3931], ["Si", 0.6667, 0.3333, 0.3931], ["Si", 0.8333, 0.6667, 0.3931], ["Si", 0.8333, 0.1667, 0.3931], ["C", 0.1667, 0.6667, 0.3788], ["C", 0.3333, 0.0, 0.3788], ["C", 0.1667, 0.1667, 0.3788], ["C", 0.3333, 0.5, 0.3788], ["C", 0.5, 0.8333, 0.3788], ["C", 0.5, 0.3333, 0.3788], ["C", 0.6667, 0.6667, 0.3788], ["C", 0.8333, 0.0, 0.3788], ["C", 0.6667, 0.1667, 0.3788], ["C", 0.8333, 0.5, 0.3788], ["C", 0.0, 0.8333, 0.3788], ["C", 0.0, 0.3333, 0.3788], ["H", 0.1667, 0.6667, 0.3546], ["H", 0.3333, 0.0, 0.3546], ["H", 0.1667, 0.1667, 0.3546], ["H", 0.3333, 0.5, 0.3546], ["H", 0.5, 0.8333, 0.3546], ["H", 0.5, 0.3333, 0.3546], ["H", 0.6667, 0.6667, 0.3546], ["H", 0.8333, 0.0, 0.3546], ["H", 0.6667, 0.1667, 0.3546], ["H", 0.8333, 0.5, 0.3546], ["H", 0.0, 0.8333, 0.3546], ["H", 0.0, 0.3333, 0.3546], ["Si", 0.9972, 0.4965, 0.9983], ["Si", 0.1709, 0.8329, 0.0008], ["Si", 0.9994, 0.9942, 0.001], ["Si", 0.1699, 0.3354, 0.9985], ["Si", 0.3366, 0.6652, 1.0], ["Si", 0.3355, 0.1645, 0.9988], ["Si", 0.5024, 0.499, 0.9992], ["Si", 0.6706, 0.8357, 0.0006], ["Si", 0.5015, 0.0002, 0.0013], ["Si", 0.6665, 0.3294, 0.0001], ["Si", 0.8379, 0.6648, 0.9991], ["Si", 0.8374, 0.1647, 0.9991], ["C", 0.1673, 0.6631, 0.0131], ["C", 0.3355, 0.0004, 0.0147], ["C", 0.168, 0.1657, 0.0124], ["C", 0.3363, 0.4992, 0.0141], ["C", 0.5016, 0.833, 0.0145], ["C", 0.5008, 0.3319, 0.0136], ["C", 0.67, 0.6666, 0.0128], ["C", 0.8362, 0.9998, 0.0149], ["C", 0.6703, 0.1655, 0.0139], ["C", 0.8324, 0.4971, 0.014], ["C", 0.0022, 0.8303, 0.0147], ["C", 0.0021, 0.333, 0.013], ["Si", 0.1664, 0.6654, 0.0565], ["Si", 0.3336, 0.0003, 0.0572], ["Si", 0.1671, 0.1667, 0.0563], ["Si", 0.3336, 0.4997, 0.0568], ["Si", 0.5, 0.8332, 0.0572], ["Si", 0.4999, 0.333, 0.0567], ["Si", 0.6673, 0.6664, 0.0565], ["Si", 0.8338, 0.0002, 0.0573], ["Si", 0.6677, 0.1666, 0.057], ["Si", 0.833, 0.4994, 0.0568], ["Si", 1.0, 0.8324, 0.0572], ["Si", 0.0004, 0.3334, 0.0564], ["C", 0.1667, 0.5, 0.0713], ["C", 0.3333, 0.8333, 0.0713], ["C", 0.1667, 1.0, 0.0713], ["C", 0.3333, 0.3333, 0.0713], ["C", 0.5, 0.6667, 0.0713], ["C", 0.5, 0.1667, 0.0713], ["C", 0.6667, 0.5, 0.0713], ["C", 0.8333, 0.8333, 0.0713], ["C", 0.6667, 1.0, 0.0713], ["C", 0.8333, 0.3333, 0.0713], ["C", 0.0, 0.6667, 0.0713], ["C", 0.0, 0.1667, 0.0713], ["Si", 0.1667, 0.5, 0.1142], ["Si", 0.3333, 0.8333, 0.1142], ["Si", 0.1667, 1.0, 0.1142], ["Si", 0.3333, 0.3333, 0.1142], ["Si", 0.5, 0.6667, 0.1142], ["Si", 0.5, 0.1667, 0.1142], ["Si", 0.6667, 0.5, 0.1142], ["Si", 0.8333, 0.8333, 0.1142], ["Si", 0.6667, 1.0, 0.1142], ["Si", 0.8333, 0.3333, 0.1142], ["Si", 0.0, 0.6667, 0.1142], ["Si", 0.0, 0.1667, 0.1142], ["C", 0.1667, 0.6667, 0.1285], ["C", 0.3333, 0.0, 0.1285], ["C", 0.1667, 0.1667, 0.1285], ["C", 0.3333, 0.5, 0.1285], ["C", 0.5, 0.8333, 0.1285], ["C", 0.5, 0.3333, 0.1285], ["C", 0.6667, 0.6667, 0.1285], ["C", 0.8333, 0.0, 0.1285], ["C", 0.6667, 0.1667, 0.1285], ["C", 0.8333, 0.5, 0.1285], ["C", 0.0, 0.8333, 0.1285], ["C", 0.0, 0.3333, 0.1285], ["Si", 0.1667, 0.6667, 0.1713], ["Si", 0.3333, 0.0, 0.1713], ["Si", 0.1667, 0.1667, 0.1713], ["Si", 0.3333, 0.5, 0.1713], ["Si", 0.5, 0.8333, 0.1713], ["Si", 0.5, 0.3333, 0.1713], ["Si", 0.6667, 0.6667, 0.1713], ["Si", 0.8333, 0.0, 0.1713], ["Si", 0.6667, 0.1667, 0.1713], ["Si", 0.8333, 0.5, 0.1713], ["Si", 0.0, 0.8333, 0.1713], ["Si", 0.0, 0.3333, 0.1713], ["C", 1.0, 0.5, 0.1855], ["C", 0.1667, 0.8333, 0.1855], ["C", 0.0, 0.0, 0.1855], ["C", 0.1667, 0.3333, 0.1855], ["C", 0.3333, 0.6667, 0.1855], ["C", 0.3333, 0.1667, 0.1855], ["C", 0.5, 0.5, 0.1855], ["C", 0.6667, 0.8333, 0.1855], ["C", 0.5, 1.0, 0.1855], ["C", 0.6667, 0.3333, 0.1855], ["C", 0.8333, 0.6667, 0.1855], ["C", 0.8333, 0.1667, 0.1855], ["Si", 1.0, 0.5, 0.2284], ["Si", 0.1667, 0.8333, 0.2284], ["Si", 0.0, 0.0, 0.2284], ["Si", 0.1667, 0.3333, 0.2284], ["Si", 0.3333, 0.6667, 0.2284], ["Si", 0.3333, 0.1667, 0.2284], ["Si", 0.5, 0.5, 0.2284], ["Si", 0.6667, 0.8333, 0.2284], ["Si", 0.5, 1.0, 0.2284], ["Si", 0.6667, 0.3333, 0.2284], ["Si", 0.8333, 0.6667, 0.2284], ["Si", 0.8333, 0.1667, 0.2284], ["C", 0.1667, 0.6667, 0.2427], ["C", 0.3333, 0.0, 0.2427], ["C", 0.1667, 0.1667, 0.2427], ["C", 0.3333, 0.5, 0.2427], ["C", 0.5, 0.8333, 0.2427], ["C", 0.5, 0.3333, 0.2427], ["C", 0.6667, 0.6667, 0.2427], ["C", 0.8333, 0.0, 0.2427], ["C", 0.6667, 0.1667, 0.2427], ["C", 0.8333, 0.5, 0.2427], ["C", 0.0, 0.8333, 0.2427], ["C", 0.0, 0.3333, 0.2427], ["H", 0.1667, 0.6667, 0.267], ["H", 0.3333, 0.0, 0.267], ["H", 0.1667, 0.1667, 0.267], ["H", 0.3333, 0.5, 0.267], ["H", 0.5, 0.8333, 0.267], ["H", 0.5, 0.3333, 0.267], ["H", 0.6667, 0.6667, 0.267], ["H", 0.8333, 0.0, 0.267], ["H", 0.6667, 0.1667, 0.267], ["H", 0.8333, 0.5, 0.267], ["H", 0.0, 0.8333, 0.267], ["H", 0.0, 0.3333, 0.267], ["O", 0.5867, 0.979, 0.777], ["O", 0.4582, 0.7899, 0.8515], ["Zr", 0.1551, 0.143, 0.8767], ["Zr", 0.2907, 0.6504, 0.8248], ["O", 0.8569, 0.0351, 0.7898], ["Zr", 0.6955, 0.0807, 0.817], ["O", 0.1845, 0.3522, 0.9614], ["O", 0.6259, 0.331, 0.9061], ["O", 0.3981, 0.0943, 0.7687], ["O", 0.3487, 0.1615, 0.9614], ["O", 0.1405, 0.7348, 0.7307], ["O", 0.9477, 0.8416, 0.781], ["O", 0.7409, 0.1881, 0.7152], ["O", 0.994, 0.4947, 0.6577], ["Zr", 0.6552, 0.012, 0.6875], ["O", 0.9743, 0.4887, 0.9615], ["O", 0.6717, 0.8497, 0.6593], ["O", 0.6698, 0.3451, 0.6602], ["O", 0.0155, 0.1302, 0.7169], ["O", 0.3607, 0.1219, 0.8902], ["Zr", 0.8106, 0.4452, 0.8104], ["Zr", 0.8226, 0.4764, 0.9323], ["O", 0.4735, 0.9473, 0.7191], ["Zr", 0.3352, 0.2137, 0.7491], ["Zr", 0.8858, 0.0376, 0.9318], ["O", 0.0803, 0.2376, 0.8435], ["O", 0.7288, 0.2544, 0.7842], ["O", 0.9194, 0.608, 0.8385], ["Zr", 0.0404, 0.8303, 0.9329], ["O", 0.5299, 0.2727, 0.7247], ["Zr", 0.9765, 0.3211, 0.8685], ["O", 0.4115, 0.3796, 0.779], ["O", 0.3252, 0.3368, 0.7078], ["O", 0.7055, 0.8987, 0.9073], ["O", 0.82, 0.6707, 0.658], ["Zr", 0.5899, 0.1451, 0.7514], ["Zr", 0.2331, 0.3139, 0.8094], ["O", 0.8507, 0.5063, 0.7175], ["O", 0.7403, 0.5393, 0.7779], ["O", 0.3559, 0.6689, 0.9626], ["Zr", 0.894, 0.3798, 0.6937], ["O", 0.9035, 0.661, 0.9058], ["Zr", 0.5153, 0.8416, 0.9362], ["Zr", 0.8868, 0.9027, 0.8219], ["O", 0.9182, 0.8266, 0.7228], ["O", 0.1639, 0.4486, 0.7919], ["Zr", 0.5796, 0.5541, 0.8021], ["O", 0.2261, 0.0402, 0.7139], ["Zr", 0.5194, 0.799, 0.7517], ["O", 0.0532, 0.9688, 0.8484], ["O", 0.9937, 0.1952, 0.9003], ["O", 0.9937, 0.5616, 0.7778], ["Zr", 0.2904, 0.5019, 0.6897], ["Zr", 0.6081, 0.7557, 0.8716], ["Zr", 0.3489, 0.4795, 0.9334], ["O", 0.6759, 0.8537, 0.9635], ["Zr", 0.3756, 0.9495, 0.8681], ["O", 0.1592, 0.3236, 0.6591], ["Zr", 0.2673, 0.8852, 0.7011], ["O", 0.1463, 0.1526, 0.7742], ["O", 0.8539, 0.662, 0.9616], ["O", 0.5014, 0.0025, 0.9637], ["O", 0.3966, 0.5278, 0.8261], ["O", 0.324, 0.2483, 0.8428], ["O", 0.3443, 0.1875, 0.6596], ["O", 0.1827, 0.8255, 0.9001], ["O", 0.6604, 0.3186, 0.9623], ["O", 0.4993, 0.4971, 0.9617], ["O", 0.2206, 0.7868, 0.8422], ["Zr", 0.1626, 0.5652, 0.7552], ["O", 0.6259, 0.5805, 0.7085], ["O", 0.3145, 0.3396, 0.8998], ["O", 0.5811, 0.5614, 0.8832], ["O", 0.3574, 0.6315, 0.7263], ["O", 0.0361, 0.9894, 0.9096], ["O", 0.4328, 0.672, 0.9077], ["O", 0.7087, 0.7163, 0.8337], ["O", 0.6217, 0.4156, 0.8309], ["O", 0.177, 0.8398, 0.9641], ["O", 0.4935, 0.992, 0.6597], ["O", 0.5289, 0.0716, 0.8391], ["Zr", 0.9503, 0.0023, 0.754], ["Zr", 0.1469, 0.1427, 0.6849], ["O", 0.0925, 0.4396, 0.7138], ["O", 0.7598, 0.973, 0.8458], ["O", 0.4966, 0.985, 0.9071], ["O", 0.614, 0.7159, 0.7741], ["Zr", 0.0466, 0.6518, 0.8732], ["Zr", 0.5037, 0.3597, 0.8717], ["Zr", 0.7664, 0.7637, 0.6907], ["O", 0.4718, 0.4986, 0.6584], ["O", 0.8439, 0.1534, 0.9619], ["O", 0.331, 0.7227, 0.7801], ["O", 0.9381, 0.4458, 0.8982], ["Zr", 0.4852, 0.1518, 0.9318], ["O", 0.9851, 0.9717, 0.9638], ["O", 0.1748, 0.8402, 0.6604], ["O", 0.8213, 0.1712, 0.6598], ["Zr", 0.5392, 0.3865, 0.6882], ["O", 0.1363, 0.5211, 0.8568], ["Zr", 0.9144, 0.6635, 0.7505], ["O", 0.9912, 0.991, 0.6585], ["O", 0.6959, 0.8903, 0.7189], ["O", 0.3231, 0.6543, 0.6594], ["O", 0.8272, 0.2844, 0.8376]]}, "definitions": "The barrier for holes is the channel's valence edge less the insulator's, and that for electrons is the insulator's conduction edge less the channel's. By our own rule, the glass's valence edge passes over one filled level for every 20 anions, which in oxides usually puts it 0.2 to 0.7 eV under the highest, and with nitrogen can put it further. Its conduction edge passes over up to as many empty levels that are spread over fewer than ten atoms.", "run_times": ["r²SCAN and HSE06 on the channel's crystal (8 atoms): 8 s on 16 vCPUs (Intel Xeon).", "melt, quench and vibrations of the glass with PET-MAD, 6 runs (99 atoms): 888 to 1,535 s each on 4 vCPUs (AMD EPYC, Intel Xeon).", "r²SCAN relaxation of the glass in the DFT code, 6 runs (99 atoms): 70 to 394 s each on 16 vCPUs (AMD EPYC, Intel Xeon).", "levels of the glass in the DFT code, once with HSE06 and twice with dielectric-dependent PBE0, 6 runs (99 atoms): 195 to 486 s each on 16 vCPUs (AMD EPYC, Intel Xeon).", "melt and quench of the insulator on the channel with PET-MAD, 10 runs (273 atoms): 609 to 1,631 s each on 16 vCPUs (AMD EPYC, Intel Xeon).", "r²SCAN relaxation of the stack in the DFT code, 10 runs (369 atoms): 152 to 483 s each on 16 vCPUs (AMD EPYC, Intel Xeon)."]}